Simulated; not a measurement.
{"material": "Au(111) on HfO₂(−111) (baddeleyite structure)", "family": "metal films on oxides and halides", "design": {"metal": "Au(111)", "substrate": "HfO2(-111)"}, "interface": "Au(111) on HfO₂(−111) (baddeleyite structure)", "metal_structure": "fcc", "model": "A clean film on a clean face, at 0 K. It is strained to a common cell with at least six of its atoms to a layer, and never to a smaller one or a multiple of that, even where the two lattices match, so it usually meets the face at many different sites. The work of adhesion is the work to part them, or twice the metal's surface energy if that is less. The contact angle follows from it by the Young–Dupré equation.", "method": "r²SCAN+rVV10 with PAW at 450 eV, in the DFT code. The learned potential PET-MAD searched for the face's reconstruction and the film's placing, and DFT relaxed the lowest that it found, with the ceramic's lower half held and the film's outer layers rigid. There is no dipole correction. Each material's crystal and surface energy, and an insulator's band edges, were calculated once beforehand, and aren't among this design's timed runs.", "check_against_measurements": {"summary": "The work of adhesion was compared with published wetting, mostly read at second hand (Harding 1970, Ogino 1973, Li 1992, Gladkikh 2015, and others). Nearly all is of liquid drops, whose works were divided by 0.78, the median ratio of the liquids' measured tensions to the calculated surface energies. On 46 pairs, changes were 0.73 J/m² off, against 0.84 for predicting none, but changes of substrate alone were no better than predicting none, and Fe, Co and Ni on silica came out about 1 J/m² too low. So the least change is supported only for a change of metal. A single contact angle, fitted to all pairs, does better, at 0.60. Pairs that reacted in the laboratory were left out, though some are allowed here, such as Ti on MgO. The angle was not scored, and the height and the barrier are unchecked. Three pairs that were found later, on Y₂O₃ and BaTiO₃, were missed by 0.4 to 0.6 J/m², and leave those figures nearly as they are. Only 16 of the listed crystals were compared, so the rest are unchecked, as are films of Sb, Bi and compounds.", "properties": {"work of adhesion": {"bar": "missed, with an error in a change of 0.73 J/m² where at most 0.45 was allowed, and 73% of signs right where 80% were needed", "least_change_taken_as_resolved": "0.8 J/m²"}}, "failed": {"a work of adhesion's change between two substrates": "an error in a change of 0.68 J/m², against a bar of 0.45 and 0.60 for predicting no change"}}, "work_of_adhesion_J_per_m2": 0.77, "work_to_part_J_per_m2": 0.77, "work_to_part_before_sides_relax_J_per_m2": 0.89, "work_to_part_by_PET_MAD_J_per_m2": 0.27, "contact_angle_degrees": 112, "metal_surface_energy_J_per_m2": 1.22, "ceramic_surface_energy_mean_of_both_faces_J_per_m2": 1.49, "first_layer_above_highest_ceramic_atom_angstrom": 2.09, "first_layer_to_nearest_ceramic_atom": {"Au–O": {"least_angstrom": 2.26, "mean_angstrom": 2.89}, "Au–Hf": {"least_angstrom": 3.08, "mean_angstrom": 3.54}}, "area_angstrom2": 87.3, "film_principal_strains": [0.0607, -0.0578], "angle_as_laid_between_film_shortest_in_plane_bond_and_face_shortest_repeat_degrees": 21.1, "k_mesh": [4, 2, 1], "electron_barrier_with_HSE06_edges_eV": 2.43, "ceramic_HSE06_gap_on_its_mesh_eV": 5.71, "barrier_range_over_the_middle_atoms_eV": 0.87, "barrier_definition": "The bulk's HSE06 conduction edge, lined up on the electrostatic potential at the slab's middle atoms, less the slab's r²SCAN+rVV10 Fermi level. The range is the span of those atoms' line-ups. That span is between single sites of a thin, relaxed slab, and isn't the mean's error. In 101 test designs the innermost atoms alone moved the mean by at most about 0.25 eV.", "bulk_HSE06_and_r2SCAN_edges_seconds_on_16_CPUs": 60, "structure_relaxed_by_PET_MAD": {"cell_angstrom": [[-3.48, 6.513, 0.0], [-9.924, -6.513, 0.0], [0.0, 0.0, 29.171]], "elements": ["O", "O", "O", "O", "O", "O", "Hf", "Hf", "O", "O", "Hf", "Hf", "Hf", "Hf", "O", "O", "Hf", "Hf", "O", "O", "O", "O", "O", "O", "O", "O", "O", "O", "O", "O", "Hf", "Hf", "O", "O", "Hf", "Hf", "Hf", "Hf", "O", "O", "Hf", "Hf", "O", "O", "O", "O", "O", "O", "O", "O", "O", "O", "O", "O", "Hf", "Hf", "O", "O", "Hf", "Hf", "Hf", "Hf", "O", "O", "Hf", "Hf", "O", "O", "O", "O", "O", "O", "Au", "Au", "Au", "Au", "Au", "Au", "Au", "Au", "Au", "Au", "Au", "Au", "Au", "Au", "Au", "Au", "Au", "Au", "Au", "Au", "Au", "Au", "Au", "Au", "Au", "Au", "Au", "Au", "Au", "Au", "Au", "Au", "Au", "Au", "Au", "Au", "Au", "Au", "Au", "Au", "Au", "Au", "Au", "Au", "Au", "Au", "Au", "Au"], "positions_angstrom": [[-4.999, 1.59, 5.5], [-8.221, -4.924, 5.5], [-2.051, 2.442, 5.941], [-8.753, 2.442, 5.941], [-3.516, 5.781, 6.031], [-6.738, -0.733, 6.031], [-9.978, -5.011, 6.378], [-6.756, 1.502, 6.378], [-9.831, -2.896, 6.38], [-6.609, 3.618, 6.38], [-11.821, -2.125, 6.647], [-5.119, -2.125, 6.647], [-8.52, -1.416, 6.925], [-5.298, 5.097, 6.925], [-10.458, -0.54, 6.684], [-3.756, -0.54, 6.684], [-3.646, 1.513, 6.936], [-10.348, 1.513, 6.936], [-3.848, 3.661, 7.434], [-7.07, -2.853, 7.434], [-1.65, 0.548, 7.64], [-8.352, 0.548, 7.64], [-5.585, 1.445, 7.983], [-8.807, -5.068, 7.983], [-11.586, -2.422, 8.615], [-4.884, -2.422, 8.615], [-8.805, -1.725, 8.985], [-5.583, 4.788, 8.985], [-3.37, 1.727, 9.221], [-10.072, 1.727, 9.221], [-3.614, 3.913, 9.527], [-6.836, -2.6, 9.527], [-3.41, 5.942, 9.63], [-6.632, -0.571, 9.63], [-1.874, 0.314, 9.787], [-8.576, 0.314, 9.787], [-5.344, 0.984, 9.957], [-8.566, -5.53, 9.957], [-10.502, -4.625, 10.098], [-7.281, 1.89, 10.096], [-10.32, -2.599, 10.235], [-7.1, 3.916, 10.239], [-10.524, -0.424, 10.539], [-3.824, -0.422, 10.55], [-5.111, 3.026, 10.782], [-8.335, -3.488, 10.783], [-2.327, 3.73, 11.146], [-5.552, -2.782, 11.148], [-8.337, -0.068, 11.803], [-1.63, -0.087, 11.792], [-5.56, 0.761, 12.12], [-8.769, -5.759, 12.116], [-10.062, -2.324, 12.337], [-6.841, 4.177, 12.342], [-10.302, -0.17, 12.747], [-3.589, -0.175, 12.765], [-3.463, 1.857, 13.08], [-10.169, 1.868, 13.066], [-5.39, 2.74, 12.848], [-8.616, -3.771, 12.851], [-2.093, 3.432, 13.128], [-5.323, -3.072, 13.133], [-4.082, 4.241, 13.331], [-7.318, -2.258, 13.325], [-7.133, -0.17, 13.402], [-0.423, -0.177, 13.384], [-10.446, -4.488, 13.637], [-7.21, 2.031, 13.682], [-11.854, -1.11, 13.791], [-5.156, -1.105, 13.768], [-8.968, -0.255, 14.28], [-2.228, -0.284, 14.275], [-10.102, 5.708, 16.533], [-9.816, 3.002, 16.401], [-9.452, 0.273, 16.471], [-12.626, 4.038, 16.472], [-12.243, 1.375, 16.403], [-11.966, -1.334, 16.513], [-15.169, 2.487, 16.471], [-14.763, -0.245, 16.508], [-14.459, -2.988, 16.442], [-17.612, 0.828, 16.518], [-7.371, 4.598, 16.542], [-6.945, 1.908, 16.485], [-9.359, 7.201, 18.936], [-9.03, 4.472, 18.943], [-8.694, 1.765, 18.85], [-11.838, 5.566, 18.902], [-11.493, 2.856, 18.904], [-11.134, 0.151, 18.864], [-14.304, 3.942, 18.902], [-13.955, 1.233, 18.862], [-13.653, -1.471, 18.885], [-16.781, 2.328, 18.92], [-16.456, -0.39, 18.913], [-6.198, 3.405, 18.912], [-5.087, 2.174, 21.303], [-8.234, 5.974, 21.303], [-7.901, 3.26, 21.303], [-7.568, 0.546, 21.303], [-10.715, 4.345, 21.303], [-10.382, 1.631, 21.303], [-10.049, -1.082, 21.303], [-13.196, 2.717, 21.303], [-12.863, 0.003, 21.303], [-12.53, -2.711, 21.303], [-15.677, 1.089, 21.303], [-15.344, -1.625, 21.303], [-9.999, 5.793, 23.671], [-9.666, 3.079, 23.671], [-9.333, 0.365, 23.671], [-12.48, 4.164, 23.671], [-12.147, 1.451, 23.671], [-11.814, -1.263, 23.671], [-14.961, 2.536, 23.671], [-14.628, -0.178, 23.671], [-14.295, -2.892, 23.671], [-17.442, 0.908, 23.671], [-7.185, 4.707, 23.671], [-6.852, 1.993, 23.671]]}, "structure_relaxed_by_DFT": {"cell_angstrom": [[-3.48, 6.513, 0.0], [-9.924, -6.513, 0.0], [0.0, 0.0, 29.171]], "elements": ["O", "O", "O", "O", "O", "O", "Hf", "Hf", "O", "O", "Hf", "Hf", "Hf", "Hf", "O", "O", "Hf", "Hf", "O", "O", "O", "O", "O", "O", "O", "O", "O", "O", "O", "O", "Hf", "Hf", "O", "O", "Hf", "Hf", "Hf", "Hf", "O", "O", "Hf", "Hf", "O", "O", "O", "O", "O", "O", "O", "O", "O", "O", "O", "O", "Hf", "Hf", "O", "O", "Hf", "Hf", "Hf", "Hf", "O", "O", "Hf", "Hf", "O", "O", "O", "O", "O", "O", "Au", "Au", "Au", "Au", "Au", "Au", "Au", "Au", "Au", "Au", "Au", "Au", "Au", "Au", "Au", "Au", "Au", "Au", "Au", "Au", "Au", "Au", "Au", "Au", "Au", "Au", "Au", "Au", "Au", "Au", "Au", "Au", "Au", "Au", "Au", "Au", "Au", "Au", "Au", "Au", "Au", "Au", "Au", "Au", "Au", "Au", "Au", "Au"], "positions_angstrom": [[-4.999, 1.59, 5.5], [-8.221, -4.924, 5.5], [-2.051, 2.442, 5.941], [-8.753, 2.442, 5.941], [-3.516, 5.781, 6.031], [-6.738, -0.733, 6.031], [-9.978, -5.011, 6.378], [-6.756, 1.502, 6.378], [-9.831, -2.896, 6.38], [-6.609, 3.618, 6.38], [-11.821, -2.125, 6.647], [-5.119, -2.125, 6.647], [-8.52, -1.416, 6.925], [-5.298, 5.097, 6.925], [-10.458, -0.54, 6.684], [-3.756, -0.54, 6.684], [-3.646, 1.513, 6.936], [-10.348, 1.513, 6.936], [-3.848, 3.661, 7.434], [-7.07, -2.853, 7.434], [-1.65, 0.548, 7.64], [-8.352, 0.548, 7.64], [-5.585, 1.445, 7.983], [-8.807, -5.068, 7.983], [-11.586, -2.422, 8.615], [-4.884, -2.422, 8.615], [-8.805, -1.725, 8.985], [-5.583, 4.788, 8.985], [-3.37, 1.727, 9.221], [-10.072, 1.727, 9.221], [-3.614, 3.913, 9.527], [-6.836, -2.6, 9.527], [-3.41, 5.942, 9.63], [-6.632, -0.571, 9.63], [-1.874, 0.314, 9.787], [-8.576, 0.314, 9.787], [-5.344, 0.984, 9.957], [-8.566, -5.53, 9.957], [-10.512, -4.628, 10.102], [-7.286, 1.887, 10.096], [-10.326, -2.605, 10.235], [-7.105, 3.909, 10.234], [-10.533, -0.428, 10.52], [-3.832, -0.426, 10.533], [-5.116, 3.024, 10.774], [-8.343, -3.49, 10.774], [-2.332, 3.742, 11.136], [-5.552, -2.778, 11.132], [-8.337, -0.117, 11.775], [-1.625, -0.156, 11.762], [-5.578, 0.75, 12.108], [-8.787, -5.769, 12.099], [-10.07, -2.345, 12.333], [-6.847, 4.152, 12.331], [-10.306, -0.186, 12.722], [-3.59, -0.197, 12.738], [-3.458, 1.842, 12.969], [-10.167, 1.856, 12.974], [-5.393, 2.731, 12.844], [-8.62, -3.779, 12.852], [-2.102, 3.412, 13.125], [-5.331, -3.089, 13.128], [-4.092, 4.218, 13.337], [-7.323, -2.272, 13.297], [-7.126, -0.189, 13.386], [-0.418, -0.184, 13.362], [-10.481, -4.52, 13.583], [-7.235, 2.009, 13.65], [-11.866, -1.115, 13.761], [-5.154, -1.117, 13.738], [-8.99, -0.27, 14.231], [-2.245, -0.285, 14.233], [-10.137, 5.782, 16.381], [-9.893, 3.064, 16.239], [-9.491, 0.331, 16.353], [-12.693, 4.082, 16.346], [-12.284, 1.433, 16.209], [-12.024, -1.271, 16.339], [-15.235, 2.552, 16.288], [-14.821, -0.171, 16.377], [-14.515, -2.919, 16.276], [-17.679, 0.901, 16.366], [-7.449, 4.648, 16.421], [-6.998, 1.975, 16.285], [-9.39, 7.216, 18.731], [-9.075, 4.479, 18.739], [-8.702, 1.781, 18.655], [-11.865, 5.572, 18.696], [-11.519, 2.86, 18.702], [-11.17, 0.163, 18.666], [-14.332, 3.959, 18.692], [-13.981, 1.256, 18.658], [-13.68, -1.457, 18.678], [-16.791, 2.342, 18.71], [-16.496, -0.372, 18.695], [-6.212, 3.419, 18.698], [-5.061, 2.136, 21.037], [-8.208, 5.936, 21.037], [-7.875, 3.222, 21.037], [-7.542, 0.508, 21.037], [-10.689, 4.307, 21.037], [-10.356, 1.593, 21.037], [-10.023, -1.12, 21.037], [-13.17, 2.679, 21.037], [-12.837, -0.035, 21.037], [-12.504, -2.749, 21.037], [-15.651, 1.051, 21.037], [-15.318, -1.663, 21.037], [-9.973, 5.755, 23.404], [-9.64, 3.041, 23.404], [-9.307, 0.327, 23.404], [-12.454, 4.126, 23.404], [-12.121, 1.413, 23.404], [-11.788, -1.301, 23.404], [-14.935, 2.498, 23.404], [-14.602, -0.216, 23.404], [-14.269, -2.93, 23.404], [-17.416, 0.87, 23.404], [-7.159, 4.669, 23.404], [-6.826, 1.955, 23.404]]}, "run_times": ["search of a film's placings with PET-MAD (120 atoms): 52 s on 16 vCPUs (Intel Xeon).", "r²SCAN+rVV10 relaxation of a slab, 5 runs (48 to 120 atoms): 53 to 341 s each on 16 vCPUs (AMD EPYC, Intel Xeon).", "r²SCAN+rVV10 levels of a slab (120 atoms): 274 s on 16 vCPUs (AMD EPYC)."]}